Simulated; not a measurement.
{"formula": "ScFe2BC", "space_group": "Cmcm", "property": "magnetic ground state among collinear orders", "method": {"name": "r²SCAN", "program": "dft", "known_error": "On metals of V to Ni other than oxides and halides in our tests, it told rightly whether a magnet has a net moment or is an antiferromagnet in 82 of 96, made strong magnets' net moments 14% too large on average, and gave moments to 13 of 22 that have no magnetic order. Its competing phases and elements may have used any of our builds. Put on one zero, their energies agreed within 0.13 meV per atom in nine of ten, but about one magnetic run in fifty ended in another state."}, "notes": ["The moments are spins alone, and a site's is that within a sphere whose radius is about 0.4 of its atom's shortest bond.", "r²SCAN puts the magnetic metals Cr, Fe and Co too low in energy beside many of their compounds, so one that has been made can seem unstable, most of all where that element is among its competing phases.", "Plain r²SCAN's moments in the antiferromagnetic metals that we tested were about right where the measured ones are large, but 1 to 2 μB too high where those are about 2 μB or less. Plain r²SCAN also gives moments, small or large, to many metals that have no magnetic order."], "caution": "Some of these results are doubtful; see the notes after them.", "values": {"magnetic_order": "antiferromagnetic", "kind_of_order_is_decided_in_this_method": true, "net_moment_μB_per_formula_unit": 0.0, "site_moments_μB": {"Fe": [1.77, -1.77], "B": [0.15, -0.15]}, "list_of_orders": [{"order": "the ground state's order (spins opposed in none of the Fe–Fe pairs at 2.36 Å, none at 2.44 Å and all at 3.57 Å)", "energy_meV_per_magnetic_atom": -75}, {"order": "parallel spins (1.4 μB on Fe)", "energy_meV_per_magnetic_atom": 0}, {"order": "spins opposed in none of the Fe–Fe pairs at 2.36 Å, all at 2.44 Å and all at 3.57 Å", "energy_meV_per_magnetic_atom": 12.3}, {"order": "spins opposed in none of the Fe–Fe pairs at 2.36 Å, all at 2.44 Å and none at 3.57 Å (1.3 μB on Fe)", "energy_meV_per_magnetic_atom": 30}, {"order": "spins opposed in all of the Fe–Fe pairs at 2.36 Å, all at 2.44 Å and all at 3.57 Å", "energy_meV_per_magnetic_atom": 85}]}, "structure": {"cell": {"a": 3.259, "b": 10.097, "c": 6.523}, "sites": [["Sc", "4c", 0, 0.4593, 0.25], ["Fe", "8f", 0, 0.1737, 0.0609], ["B", "4c", 0, 0.7352, 0.25], ["C", "4a", 0, 0, 0]], "relaxed_in": "r²SCAN", "starting_structure": "a calculated one, made by putting other elements into a structure from the Materials Project or the Crystallography Open Database and relaxing it with the learned potential PET-OMat"}, "ground_state": {"method": "r²SCAN", "program": "dft", "energy_above_hull_meV_per_atom": 75}, "notes_on_the_results": {"notes": ["By their coarse meshes of k-points, the list's energies can be several meV off.", "Spins are parallel out to 3.26 Å, and opposed in all of the Fe–Fe pairs at 3.60 Å and in none at 3.96 Å. The spins form (010) layers 1.5 to 3.5 Å apart, two up and two down.", "This is the lowest state found from 19 collinear starts. The list's distances and energies, per Fe, are from rougher runs with fewer k-points, on the structure relaxed from parallel spins. With the two compared states relaxed and with the full k-points, this state lies 81 meV per Fe below parallel spins. The list leaves out further states, from +46 up."]}}